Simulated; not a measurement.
{"material": "amorphous SiO₂/largely crystalline HfO₂ with an oxide layer of 75% Dy and 25% Sr", "family": "dipole layers between amorphous silica and largely crystalline hafnia", "design": {"dopant": "Dy", "codopant": "Sr", "share": 25}, "added_cations_1e14_per_cm2": {"Dy": 5.44, "Sr": 1.81}, "method": "Learned potentials made this structure. NEP89 quenched the two films, and PET-MAD relaxed them, and then, with every mass set to 25 u, melted the middle of the stack at 5000 K, held it at 3200 K for 4.5 ps, cooled it to 1400 K in 9 ps and then to 100 K, and relaxed it. r²SCAN in our DFT code at 500 eV (PAW, Γ point, dipole correction) then relaxed it for up to 12 steps, towards 0.12 eV/Å. Atoms tagged 0 stayed where the potentials put them, and those tagged 2 moved as one body. The undoped stacks' and crystalline oxides' values were calculated beforehand in our DFT code, with the same PAW files. A threshold shift is the vacuum step of a blank, which is the same stack with a layer of HfO₂, less this stack's. The learned potential is poor for open 4f shells, so it melted Y in place of Dy, and only the DFT relaxation tells the two apart. There Dy is trivalent, with its 4f electrons held in the core, so their levels are left out of the gap.", "check_against_measurements": "This method missed its check: for six elements, differences between mean shifts were 0.32 V off, where 0.25 was allowed and predicting no change gives 0.44. That supports a large change's direction, and not its size. The other quantities are unchecked. Measured with Dy alone, in other stacks: about −0.25 V from a 1 nm cap, of which an unknown share reached the interface (Van Elshocht et al., Journal of Vacuum Science and Technology B 27, 209, 2009). Measured with Sr alone, in other stacks: the most negative of five caps of unknown dose (Kirsch et al., Applied Physics Letters, 2008), whose shifts were 0.25 to 0.6 V in size (Sivasubramani et al., VLSI Symposium 2007).", "limits": "There is no silicon channel, gate metal or fixed charge, and the layer was put at the interface by hand. The potentials have no explicit long-range electrostatics. PET-MAD's energies favour large dipoles more than r²SCAN's do, so it probably exaggerates differences between layers. The slab's free faces can set its gap. The melt's height is fixed by an assumed volume for each oxide, which the added thickness mostly repeats.", "note": "This is one small glass. Its step scatters from glass to glass by 0.6 to 1.2 V, depending on the layer, so only the mean of many is a prediction. A state's shares are as our DFT code divides it among the atoms, and another division would give other shares.", "caution": "Some of these results are doubtful; see the notes after them.", "zero_of_the_shifts": "The blank only adds HfO₂ to HfO₂, which should shift nothing, yet its vacuum step lies 0.26 ± 0.05 V from that of the stack with no layer, for an unknown cause. So the zero of these shifts is unsure by about that much, and those from the blank were mostly more negative than the measured ones.", "threshold_shift_of_all_cells_V": {"mean": -0.654, "standard_error": 0.077, "cells": 128, "mean_from_the_stack_with_no_layer": -0.39}, "r2SCAN": {"vacuum_step_hafnia_less_silica_eV": 2.018, "slab_gap_eV": 2.109, "highest_filled_state_shares": {"O": 0.95, "Si": 0.0, "Hf": 0.04, "Sr": 0.0, "Dy": 0.0}, "lowest_empty_state_shares": {"O": 0.67, "Si": 0.32, "Hf": 0.0, "Sr": 0.01, "Dy": 0.0}, "threshold_shift_V": -3.602, "largest_force_left_eV_per_angstrom": 0.101, "dopants": {"Dy": {"effective_coordination_number": 5.21, "oxygen_bond_angstrom": 2.246, "share_of_its_oxygens_on_Si": 0.5, "share_of_its_oxygens_on_Hf": 0.54}, "Sr": {"effective_coordination_number": 6.22, "oxygen_bond_angstrom": 2.493, "share_of_its_oxygens_on_Si": 0.64, "share_of_its_oxygens_on_Hf": 0.5}}, "Si_O_Si_bridges": 40, "oxygens_on_one_Si": 15, "O_O_bonds": 0}, "structure_from_the_learned_potentials": {"cell_angstrom": [10.5, 10.5, 29.0], "elements": "O O Si O O O O Si O O O Si O O O Si O Si Si O O O O O O O Si O Si Si O O O Si O O Si O Si O Si O O O O Si O O Si O Si O O O O Si O O Si O O Si Si O O Si Si O Si Si O O O Hf O Hf O Hf Hf Hf Hf Hf O O O O O Hf O O O O O O O Hf O Hf O Hf O Hf O O Hf O Hf O Hf O O O Hf O O O O Hf O O O O O Hf O Hf Hf O O O Hf O Hf O O O O Hf O Hf O O O O O Sr Dy Dy O O O O O Dy O O Dy O Dy Dy O O Sr", "tags": "0111011001111001111101001101100101010000011001100000110001111011000011011112221212222212111212112221222111221211112221221212112112111111222221211111111111111111111", "positions_angstrom": [[8.967, 6.445, 8.175], [9.362, 10.026, 14.249], [8.691, 4.888, 11.862], [4.885, 6.422, 9.966], [9.405, 0.626, 8.061], [8.618, 7.092, 17.465], [9.291, 4.984, 10.336], [9.169, 3.607, 6.306], [5.308, 5.463, 5.348], [1.391, 1.594, 15.114], [10.023, 7.294, 15.204], [8.569, 7.098, 15.812], [1.254, 3.107, 10.039], [7.286, 8.563, 7.939], [1.901, 3.538, 7.588], [0.897, 1.788, 11.037], [10.107, 0.85, 10.473], [1.875, 4.164, 9.04], [9.007, 0.099, 9.526], [2.838, 9.415, 9.678], [4.008, 9.13, 7.428], [3.528, 4.618, 9.276], [6.119, 5.39, 7.78], [0.86, 5.498, 8.849], [7.346, 0.257, 9.898], [4.751, 10.221, 11.242], [3.455, 10.267, 8.424], [7.524, 3.73, 11.941], [3.087, 10.078, 11.22], [6.698, 5.622, 6.228], [3.082, 10.198, 5.266], [9.872, 7.958, 12.035], [2.336, 0.606, 7.6], [7.803, 9.543, 14.266], [7.866, 4.524, 5.881], [9.682, 4.563, 13.057], [9.377, 0.523, 6.434], [7.292, 7.122, 5.873], [1.704, 3.716, 5.986], [3.676, 7.601, 5.132], [1.979, 0.696, 6.005], [2.34, 1.006, 11.002], [7.477, 8.814, 12.807], [3.804, 6.419, 7.312], [4.608, 0.813, 8.946], [2.804, 5.878, 16.211], [5.78, 2.083, 10.991], [8.884, 2.026, 5.982], [8.414, 7.812, 8.85], [9.402, 3.874, 7.892], [4.685, 5.792, 8.504], [0.396, 0.261, 5.857], [0.592, 2.313, 12.462], [3.962, 7.067, 15.914], [2.661, 4.949, 5.423], [9.754, 5.168, 8.796], [0.123, 4.007, 5.624], [7.865, 6.212, 12.319], [5.975, 3.211, 12.138], [2.579, 5.861, 11.393], [7.761, 7.62, 10.314], [7.172, 8.71, 6.305], [8.276, 7.726, 11.893], [4.898, 4.394, 11.722], [8.358, 9.813, 5.936], [4.127, 9.036, 5.811], [3.829, 6.07, 5.73], [2.122, 2.226, 5.429], [3.96, 5.373, 10.899], [5.701, 0.658, 10.25], [5.762, 9.239, 5.639], [9.51, 8.992, 9.266], [9.163, 4.382, 18.288], [7.416, 3.143, 18.522], [5.722, 1.926, 18.13], [3.864, 9.447, 22.333], [0.363, 5.566, 23.813], [2.111, 1.61, 23.436], [4.128, 8.468, 17.487], [7.36, 4.203, 22.343], [5.519, 5.974, 19.784], [2.113, 6.862, 23.441], [9.102, 5.613, 21.861], [7.364, 8.011, 23.868], [9.1, 0.362, 21.85], [0.362, 8.008, 23.863], [3.874, 9.822, 20.297], [0.362, 4.2, 22.338], [7.398, 9.654, 20.195], [2.529, 9.565, 18.105], [7.371, 1.666, 19.95], [5.615, 8.332, 22.052], [5.733, 4.545, 18.357], [2.111, 5.612, 21.857], [7.428, 6.991, 19.864], [2.109, 5.765, 19.585], [7.36, 2.758, 23.865], [7.362, 9.449, 22.333], [9.109, 3.086, 22.049], [9.13, 5.772, 19.753], [9.111, 8.332, 22.049], [0.361, 9.448, 22.334], [7.357, 0.316, 23.807], [0.316, 4.415, 20.266], [7.373, 8.504, 18.484], [0.336, 9.692, 20.14], [9.108, 1.612, 23.435], [5.61, 3.086, 22.051], [2.049, 0.319, 19.731], [5.614, 5.615, 21.859], [1.029, 9.641, 15.803], [6.85, 3.36, 16.34], [0.26, 3.047, 18.708], [8.9, 9.791, 18.011], [3.864, 0.313, 23.806], [2.114, 3.083, 22.046], [0.362, 2.756, 23.858], [9.109, 0.489, 19.711], [5.609, 0.363, 21.847], [3.863, 8.007, 23.863], [7.417, 4.411, 20.219], [2.112, 8.333, 22.049], [5.685, 9.673, 18.228], [5.614, 6.862, 23.446], [4.177, 9.96, 16.072], [2.454, 0.509, 16.401], [5.61, 1.609, 23.436], [2.027, 4.01, 18.411], [3.911, 4.517, 20.161], [0.354, 0.315, 23.806], [5.484, 0.571, 19.728], [0.347, 6.81, 19.62], [3.977, 3.272, 18.259], [9.087, 1.884, 18.051], [5.822, 7.182, 17.862], [0.285, 1.728, 20.155], [7.359, 5.566, 23.823], [9.111, 6.863, 23.445], [3.859, 2.755, 23.865], [3.862, 4.199, 22.34], [2.109, 0.36, 21.853], [3.635, 1.706, 19.543], [3.862, 5.565, 23.815], [3.841, 4.68, 16.637], [7.719, 5.813, 15.289], [0.39, 8.278, 17.734], [9.925, 0.878, 16.042], [5.6, 1.496, 15.852], [2.103, 6.536, 17.542], [6.978, 0.332, 14.694], [3.808, 7.009, 19.477], [3.657, 2.133, 16.589], [2.301, 9.134, 12.239], [7.964, 3.773, 14.494], [7.6, 8.405, 15.458], [9.627, 2.886, 15.341], [0.885, 3.527, 14.221], [5.886, 2.882, 13.698], [5.797, 5.575, 16.4], [0.565, 8.699, 13.939], [1.221, 1.273, 17.876], [1.881, 5.383, 15.013], [1.206, 7.644, 10.536]]}, "structure_after_r2SCAN": {"cell_angstrom": [10.5, 10.5, 29.0], "elements": "O O Si O O O O Si O O O Si O O O Si O Si Si O O O O O O O Si O Si Si O O O Si O O Si O Si O Si O O O O Si O O Si O Si O O O O Si O O Si O O Si Si O O Si Si O Si Si O O O Hf O Hf O Hf Hf Hf Hf Hf O O O O O Hf O O O O O O O Hf O Hf O Hf O Hf O O Hf O Hf O Hf O O O Hf O O O O Hf O O O O O Hf O Hf Hf O O O Hf O Hf O O O O Hf O Hf O O O O O Sr Dy Dy O O O O O Dy O O Dy O Dy Dy O O Sr", "tags": "0111011001111001111101001101100101010000011001100000110001111011000011011112221212222212111212112221222111221211112221221212112112111111222221211111111111111111111", "positions_angstrom": [[8.967, 6.445, 8.175], [9.599, 9.691, 14.056], [8.686, 4.876, 11.856], [4.836, 6.438, 9.962], [9.405, 0.626, 8.061], [8.685, 6.954, 17.375], [9.302, 4.98, 10.323], [9.169, 3.607, 6.306], [5.308, 5.463, 5.348], [1.439, 1.477, 14.751], [10.074, 7.036, 15.156], [8.615, 6.894, 15.732], [1.343, 3.014, 9.978], [7.286, 8.563, 7.939], [1.901, 3.538, 7.588], [0.9, 1.755, 11.023], [10.15, 0.785, 10.442], [1.899, 4.163, 9.054], [9.018, 0.072, 9.523], [2.835, 9.43, 9.664], [4.008, 9.13, 7.428], [3.59, 4.57, 9.209], [6.119, 5.39, 7.78], [0.86, 5.498, 8.849], [7.358, 0.231, 9.878], [4.776, 10.211, 11.228], [3.455, 10.267, 8.424], [7.55, 3.691, 11.841], [3.115, 10.018, 11.236], [6.698, 5.622, 6.228], [3.082, 10.198, 5.266], [9.881, 7.782, 11.93], [2.336, 0.606, 7.6], [8.022, 9.415, 14.201], [7.866, 4.524, 5.881], [9.674, 4.585, 13.047], [9.377, 0.523, 6.434], [7.292, 7.122, 5.873], [1.704, 3.716, 5.986], [3.676, 7.601, 5.132], [1.979, 0.696, 6.005], [2.318, 0.935, 11.128], [7.511, 8.798, 12.74], [3.804, 6.419, 7.312], [4.608, 0.813, 8.946], [2.764, 5.873, 15.903], [5.789, 2.108, 10.855], [8.884, 2.026, 5.982], [8.414, 7.812, 8.85], [9.402, 3.874, 7.892], [4.685, 5.792, 8.504], [0.396, 0.261, 5.857], [0.447, 2.421, 12.333], [3.942, 7.045, 15.688], [2.661, 4.949, 5.423], [9.754, 5.168, 8.796], [0.123, 4.007, 5.624], [7.793, 6.174, 12.253], [6.013, 3.168, 12.062], [2.499, 5.688, 11.241], [7.723, 7.629, 10.281], [7.172, 8.71, 6.305], [8.274, 7.67, 11.852], [4.927, 4.381, 11.694], [8.358, 9.813, 5.936], [4.127, 9.036, 5.811], [3.829, 6.07, 5.73], [2.122, 2.226, 5.429], [3.961, 5.319, 10.868], [5.715, 0.64, 10.228], [5.762, 9.239, 5.639], [9.523, 8.974, 9.229], [9.146, 4.32, 17.975], [7.421, 3.098, 18.263], [5.7, 1.916, 17.954], [3.862, 9.392, 22.004], [0.361, 5.511, 23.484], [2.109, 1.556, 23.108], [4.194, 8.457, 17.218], [7.358, 4.148, 22.014], [5.527, 5.938, 19.478], [2.111, 6.808, 23.112], [9.1, 5.559, 21.533], [7.362, 7.956, 23.539], [9.098, 0.308, 21.521], [0.36, 7.954, 23.535], [3.915, 9.751, 19.942], [0.36, 4.145, 22.01], [7.355, 9.62, 19.859], [2.6, 9.55, 17.792], [7.396, 1.625, 19.686], [5.613, 8.278, 21.724], [5.694, 4.528, 18.013], [2.109, 5.558, 21.529], [7.391, 6.972, 19.6], [2.082, 5.666, 19.274], [7.358, 2.703, 23.537], [7.36, 9.394, 22.005], [9.107, 3.032, 21.721], [9.117, 5.748, 19.423], [9.109, 8.278, 21.721], [0.359, 9.393, 22.006], [7.355, 0.261, 23.479], [0.313, 4.346, 19.911], [7.398, 8.467, 18.186], [0.349, 9.643, 19.801], [9.106, 1.558, 23.107], [5.608, 3.032, 21.723], [2.06, 0.292, 19.413], [5.612, 5.56, 21.531], [1.158, 9.467, 15.556], [6.852, 3.203, 16.159], [0.234, 2.988, 18.35], [8.937, 9.719, 17.695], [3.862, 0.258, 23.478], [2.112, 3.029, 21.718], [0.36, 2.702, 23.53], [9.122, 0.445, 19.405], [5.607, 0.309, 21.519], [3.861, 7.953, 23.535], [7.38, 4.402, 19.885], [2.11, 8.279, 21.72], [5.772, 9.743, 17.787], [5.612, 6.807, 23.117], [4.227, 9.876, 15.698], [2.501, 0.452, 16.053], [5.608, 1.554, 23.108], [2.017, 3.902, 18.073], [3.898, 4.472, 19.826], [0.352, 0.261, 23.477], [5.501, 0.516, 19.454], [0.358, 6.752, 19.386], [3.963, 3.228, 17.953], [9.056, 1.799, 17.763], [5.873, 7.168, 17.521], [0.304, 1.672, 19.801], [7.357, 5.512, 23.495], [9.109, 6.809, 23.117], [3.857, 2.701, 23.537], [3.86, 4.145, 22.012], [2.107, 0.306, 21.525], [3.599, 1.668, 19.24], [3.86, 5.511, 23.486], [3.746, 4.6, 16.239], [7.745, 5.639, 15.19], [0.444, 8.256, 17.573], [9.961, 0.72, 15.81], [5.713, 1.177, 15.855], [1.982, 6.393, 17.229], [7.464, 0.316, 14.765], [3.805, 6.945, 19.059], [3.756, 2.019, 16.301], [2.4, 8.954, 12.17], [8.018, 3.566, 14.439], [7.702, 8.246, 15.341], [9.766, 2.831, 15.288], [0.931, 3.516, 14.118], [5.94, 2.7, 13.568], [5.717, 5.52, 16.094], [0.762, 8.258, 13.901], [1.173, 1.172, 17.487], [1.892, 5.568, 14.592], [1.214, 7.614, 10.478]]}, "notes_on_the_results": {"known_limit": "Where our DFT code holds a lanthanide's 4f shell in the core, it uses pslibrary's PAW files with an added f projector. That projector was set by agreement with VASP, so a repeat in VASP isn't wholly independent. "}, "run_times": ["melt and quench of 2 cells with the learned potential PET-MAD, 64 runs (163 atoms): 3,008 to 5,317 s each on 4 vCPUs (AMD EPYC, Intel Xeon).", "r²SCAN relaxation in our DFT code, 128 runs (163 atoms): 132 to 800 s each on 16 vCPUs (AMD EPYC, Intel Xeon).", "HSE06 single point in our DFT code, 4 runs (163 atoms): 485 to 1,202 s each on 16 vCPUs (AMD EPYC, Intel Xeon)."]}